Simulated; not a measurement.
{"formula": "AgCd2GaSe2S2", "space_group": "Cm", "property": "surface energy and band edges", "of": {"face": "(0 0 1)", "terminations": ["Ag, with S at 1.55 Å beneath it as cut", "Cd, with Se at 0.34 Å beneath it as cut"]}, "method": {"name": "r²SCAN+rVV10 on a slab", "program": "dft"}, "notes": ["The cut breaks 3.3 Ag–S (2.59 Å), 3.3 Ag–Se (2.66 Å) and 3.3 Cd–Se (2.71 Å) bonds per nm², for the two new faces together.", "The slab's two sides differ, so its energy and stress are their means, and any pair of numbers is in the order of the terminations.", "The slab is bare and stoichiometric. A learned potential (PET-OMat) chose its cut.", "The remaining notes are on the crystal's structure and ground state.", "r²SCAN+rVV10 puts Cu's and Ag's filled d levels too high, so such a compound's gap is typically 0.6 to 1.1 eV too narrow, and can close."], "caution": "Some of these results are doubtful; see the notes after them.", "structure": {"cell": {"a": 14.988, "b": 4.046, "c": 7.223, "beta": 115.86}, "sites": [["Ag", "2a", 0, 0, 0], ["Cd", "2a", 0.2117, 0, 0.882], ["Cd", "2a", 0.7344, 0, 0.4397], ["Ga", "2a", 0.4801, 0, 0.4591], ["Se", "2a", 0.3009, 0, 0.2993], ["Se", "2a", 0.8032, 0, 0.8294], ["S", "2a", 0.024, 0, 0.6654], ["S", "2a", 0.5487, 0, 0.2384]], "relaxed_in": "r²SCAN+rVV10", "starting_structure": "a calculated one from the Alexandria database", "slab": {"atoms": 24, "thickness_A": 19.5, "surface_cell": {"a": 4.05, "b": 7.76, "gamma": 74.9}}}, "values": {"mean_surface_energy_J_per_m2": null, "ionisation_energy_eV": null, "electron_affinity_eV": null}, "ground_state": {"method": "r²SCAN+rVV10", "program": "dft", "energy_above_hull_meV_per_atom": 84, "magnetic_order": "none"}, "notes_on_the_results": {"notes": ["Those differ slightly, which adds to the error of any difference between the runs, and can by itself fail a check.", "As cut, the slab seems to have an electric field inside, from a polar cut or from charge that passes between its sides, and it wasn't relaxed. Another termination of this face needn't have one. Such a field tilts a slab's levels, and makes its energy depend on its thickness. So its figures are unreliable, and none is given as a value.", "The remaining notes are on the crystal's structure and ground state.", "Learned potentials relaxed some other structures of this formula and put them higher, and DFT didn't calculate them, so one may still be lower."], "on_the_method": {"known_error": "None applies, since it gives no value."}}, "run_times": {"this_property": ["The learned potential PET-OMat, first guess at the structure, which DFT may not use (8 atoms): 10 s on 4 vCPUs (AMD EPYC).", "The learned potential PET-OMat, screening and relaxations of candidate slabs, 5 runs (at most 128 atoms): from 51 s (1 face) to 3.6 min (14 faces) on 16 vCPUs (AMD EPYC), summing to 7.8 min.", "r²SCAN+rVV10 relaxation in a fixed cell, 2 runs (48 atoms, cell with vacuum): 1.8 min (9 k-points, 7 steps) and 3.4 min (8 k-points, 10 steps) on 16 vCPUs (AMD EPYC).", "r²SCAN+rVV10 single point (48 atoms, 12 k-points, cell with vacuum): 77 s on 16 vCPUs (Intel Xeon).", "r²SCAN+rVV10 single point, 4 runs (8 atoms): from 22 s (168 k-points) to 41 s (153 k-points) on 4 vCPUs, summing to 2.0 min.", "r²SCAN+rVV10 single point (48 atoms, 9 k-points, cell with vacuum): 5 s on one H100 GPU.", "r²SCAN+rVV10 relaxation in a fixed cell, 2 runs (72 atoms, cell with vacuum, 7 steps): 3.7 min (8 k-points) and 4.3 min (9 k-points) on 16 vCPUs (Intel Xeon).", "r²SCAN+rVV10 single point, 23 runs: from 20 s (48 atoms, 4 k-points, cell with vacuum) to 11 min (48 atoms, 49 k-points, cell with vacuum) on 16 vCPUs, summing to 63 min.", "r²SCAN+rVV10 single point with band energies, 2 runs (72 atoms, cell with vacuum): 1.8 min (9 k-points, bands at 14 k-points) and 3.6 min (12 k-points, bands at 17 k-points) on 16 vCPUs.", "r²SCAN+rVV10 single point with band energies, 2 runs (8 atoms, bands at 1 k-point): 12 s (108 k-points) and 28 s (80 k-points) on 4 vCPUs (Intel Xeon).", "HSE06 single point, 3 runs: from 25 s (8 atoms, 80 k-points) to 10 min (48 atoms, 6 k-points, cell with vacuum) on 16 vCPUs (Intel Xeon), summing to 16 min.", "HSE06 single point (8 atoms, 80 k-points): 1.7 min on 16 vCPUs (AMD EPYC).", "Together these used 29 vCPU-hours and 5 s of an H100.", "These runs were for 7 cuts of its faces together."]}}